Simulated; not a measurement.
{"formula": "La5Ge2As", "space_group": "I4/mcm", "property": "relaxed structure and formation energy", "method": {"name": "r²SCAN", "program": "dft", "known_error": "On alloys and other crystals with few anions or none in our tests, it missed measured formation enthalpies by 0.05 eV per atom and volumes by 1.5% on average. Its competing phases and elements may have used any of our builds. Put on one zero, their energies agreed within 0.13 meV per atom in nine of ten, but about one magnetic run in fifty ended in another state."}, "notes": ["The hull is built from a list of measured and predicted phases of these elements, in the same method. Most of those were relaxed by a learned potential and then loosely by DFT, which in a few left the potential's cell as it was.", "The states at the Fermi level are averaged over about 0.1 eV.", "A label such as La1 counts that element's sites, in the structure's order.", "Our list of phases has no other structure of this formula, so none was compared.", "r²SCAN can give a metal moments that are too large, or that the real one lacks, and can choose the wrong order."], "caution": "Some of these results are doubtful; see the notes after them.", "structure": {"cell": {"a": 8.13, "c": 13.911}, "sites": [["La", "4c", 0, 0, 0], ["La", "16l", 0.1693, 0.6693, 0.1479], ["Ge", "8h", 0.3714, 0.8714, 0], ["As", "4a", 0, 0, 0.25]], "relaxed_in": "r²SCAN", "before_relaxation": {"source": "a calculated one from the Alexandria database", "space_group": "I4/mcm", "cell": {"a": 8.097, "c": 13.867}, "sites": [["La", "4c", 0, 0, 0], ["La", "16l", 0.1721, 0.6721, 0.1489], ["Ge", "8h", 0.3753, 0.8753, 0], ["As", "4a", 0, 0, 0.25]]}}, "values": {"formation_energy_eV_per_atom": -0.944, "energy_above_hull_meV_per_atom": 91, "cohesive_energy_eV_per_atom": 4.73, "band_gap_eV": 0.0, "states_at_fermi_level_per_eV_per_atom": 0.64, "unenhanced_sommerfeld_coefficient_mJ_per_K2_per_mol_of_atoms": 1.5, "density_g_per_cm3": 6.61, "volume_Å3_per_atom": 28.73, "magnetic_order": "antiferromagnetic", "kind_of_order_is_decided_in_this_method": false, "net_moment_μB_per_formula_unit": 0.0, "dimensions_of_bonding": 3, "is_polar": false, "nearest_neighbours_Å": {"Ge–Ge": 2.96, "La–Ge": 3.1, "La–As": 3.34}, "neighbours": {"La1": "4 Ge at 3.20 Å, 2 As at 3.48 Å and 8 La at 3.65 Å", "La2": "3 Ge (1 at 3.10 and 2 at 3.20 Å), 2 As at 3.34 Å and 6 La at 3.39 to 3.96 Å", "Ge": "1 Ge at 2.96 Å and 8 La (2 at 3.10 and 6 at 3.20 Å)", "As": "10 La (8 at 3.34 and 2 at 3.48 Å)"}, "lowest_mixture_of_other_formulas": [{"formula": "La7Ge3", "space_group": "P6_3mc", "share_of_atoms": 0.556, "formation_energy_eV_per_atom": -0.696, "structure_is_from": "Alexandria"}, {"formula": "LaAs", "space_group": "Fm-3m", "share_of_atoms": 0.25, "formation_energy_eV_per_atom": -1.838, "structure_is_from": "the Materials Project"}, {"formula": "La4Ge3", "space_group": "I-43d", "share_of_atoms": 0.194, "formation_energy_eV_per_atom": -0.974, "structure_is_by_analogy": true}], "energy_above_that_mixture_meV_per_atom": 91}, "notes_on_the_results": {"notes": ["DFT reaches this structure both by itself and after a learned potential has taken the relaxation's first steps. No distortion of lower symmetry was looked for, except any that an order of spins or orbitals brings, so the crystal may be unstable against one.", "The formation energy is relative to double hcp La, diamond Ge and black As (not its usual form).", "The magnetic order is undecided, since the lowest states are too close to rank with confidence."]}, "run_times": {"relaxation_and_ground_state": ["The learned potential PET-MAD, first guess at the structure, which DFT may not use (16 atoms): 20 s on 4 vCPUs (AMD EPYC).", "r²SCAN single point, 6 runs (16 atoms): from 22 s (75 k-points, light settings) to 75 s (75 k-points, spin-polarised, light settings) on 4 vCPUs (Intel Xeon), summing to 5.2 min.", "r²SCAN single point, 13 runs (spin-polarised): from 30 s (32 atoms, 36 k-points, light settings) to 5.7 min (32 atoms, 64 k-points, light settings) on 16 vCPUs, summing to 15 min.", "r²SCAN relaxation, 3 runs (spin-polarised): from 52 s (16 atoms, 5×5×5 k-mesh, 7 steps) to 63 s (16 atoms, 32 k-points, 5 steps) on 16 vCPUs (Intel Xeon), summing to 2.8 min.", "r²SCAN single point, 3 runs (16 atoms, 75 k-points, spin-polarised, light settings): 47 s to 4.1 min each on 16 vCPUs, summing to 5.7 min.", "r²SCAN single point with band energies (32 atoms, 100 k-points, bands at 45 k-points, spin-polarised): 62 s on 16 vCPUs (AMD EPYC).", "Together these used 6.8 vCPU-hours."]}}